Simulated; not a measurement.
{"formula": "Nb7Ni6", "space_group": "R-3m", "property": "magnetic ground state among collinear orders", "method": {"name": "r²SCAN", "program": "dft", "known_error": "On metals of V to Ni other than oxides and halides in our tests, it told rightly whether a magnet has a net moment or is an antiferromagnet in 82 of 96, made strong magnets' net moments 14% too large on average, and gave moments to 13 of 22 that have no magnetic order."}, "notes": ["The moments are spins alone, and a site's is that within a sphere whose radius is about 0.4 of its atom's shortest bond.", "A label such as Nb1 counts that element's sites, in the structure's order.", "Moments that are too large can reverse the polarisation's sign, as they do in iron.", "In our tests r²SCAN made most magnetic metals' net moments too large, a few by over half. A weak moment can be several times too large, and even a large one may not be real."], "caution": "Some of these results are doubtful; see the notes after them.", "values": {"magnetic_order": "ferromagnetic", "kind_of_order_is_decided_in_this_method": false, "net_moment_μB_per_formula_unit": 1.11, "magnetisation_T": 0.069, "site_moments_μB": {"Nb1": 0.04, "Nb3": 0.07, "Ni": 0.16}, "spin_polarisation_at_fermi_level_percent": -21, "list_of_orders": [{"order": "parallel spins", "energy_meV_per_magnetic_atom": 0}, {"order": "spins opposed in all of the Ni–Ni pairs at 4.74 Å", "energy_meV_per_magnetic_atom": 0.2}, {"order": "no moments", "energy_meV_per_magnetic_atom": 1.1}]}, "structure": {"cell": {"a": 4.903, "c": 26.81}, "sites": [["Nb", "3a", 0, 0, 0], ["Nb", "6c", 0, 0, 0.1642], ["Nb", "6c", 0, 0, 0.3468], ["Nb", "6c", 0, 0, 0.4513], ["Ni", "18h", 0.1637, 0.8363, 0.745]], "relaxed_in": "r²SCAN", "starting_structure": "a calculated one from the Materials Project"}, "ground_state": {"method": "r²SCAN", "program": "dft", "energy_above_hull_meV_per_atom": 0}, "notes_on_the_results": {"notes": ["By their coarse meshes of k-points, the list's energies can be several meV off.", "The polarisation is averaged over about 0.1 eV, and is negative since it favours the minority spin.", "The magnetic order is undecided, since the lowest states are too close to rank with confidence. One of them has opposed spins and no net moment, and the values are for another. DFT often gives a metal weak moments that the real one lacks, so this one's may not be real.", "No state is clearly lower than this one, of those found from 12 collinear starts. The list's distances and energies, per Ni, are from rougher runs with fewer k-points, on the structure relaxed from parallel spins. With the full k-points, and relaxed only where that promised a gain, the best other state lies 0.2 meV per Ni lower. That is so slight that parallel spins are shown by convention."]}}